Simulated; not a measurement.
{"formula": "RbPuVCl6", "space_group": "P-31c", "property": "relaxed structure and formation energy", "method": {"name": "r²SCAN+U+rVV10 (U = 1 eV on V)", "program": "dft", "known_error": "On oxides and halides with a U in our tests, it missed measured formation enthalpies by 0.03 eV per atom and volumes by 2% on average."}, "notes": ["A learned potential took the relaxation's first steps, and DFT finished it. No distortion of lower symmetry was looked for, except any that an order of spins or orbitals brings, so the crystal may be unstable against one.", "The values with spin–orbit coupling rest on a further run, with no atom moved and the spins started along c. All the others leave it out. With Pa to Cm we haven't tested the coupling's effect on the formation energy against measurement, and it can differ much between functionals and between programs.", "The hull is built from a list of measured and predicted phases of these elements, in the same method. Most of those were relaxed by a learned potential and then loosely by DFT, which in a few left the potential's cell as it was.", "The energies of the metals with a U, and of O₂, F₂ and Cl₂, each have a shift that is fitted to measured formation enthalpies.", "The density takes Pu's mass number as 244.", "Our list of phases has no other structure of this formula, so none was compared.", "A partly filled 5f shell has several states in r²SCAN, and a calculation can end in one that is up to 0.1 eV per atom above the lowest, with another gap and another ranking of the magnetic orders.", "The moments on plutonium are the spins alone, without the orbital moment, which opposes the spin and is usually as large or larger. The real moments on plutonium, and their order, may be quite different, or they may vanish. With five 5f electrons plutonium's real moment is about 1 μB at most, and with six it is zero, so a larger spin here doesn't mean a larger real moment.", "Plutonium has no stable isotope, so this crystal is radioactive.", "With spin–orbit coupling a gap in r²SCAN+U+rVV10 is usually too narrow, so it needn't be nearer the real one than the gap without.", "r²SCAN+U+rVV10 can choose the wrong magnetic order, or give one to a crystal that really has none."], "caution": "Some of these results are doubtful; see the notes after them.", "structure": {"cell": {"a": 6.757, "c": 14.229}, "sites": [["Rb", "2b", 0, 0, 0], ["Pu", "2c", "1/3", "2/3", 0.25], ["V", "2d", "2/3", "1/3", 0.25], ["Cl", "12i", 0.025, 0.3765, 0.6464]], "relaxed_in": "r²SCAN+U+rVV10 (U = 1 eV on V)", "before_relaxation": {"source": "a calculated one from the Alexandria database", "space_group": "P-31c", "cell": {"a": 6.781, "c": 14.786}, "sites": [["Rb", "2b", 0, 0, 0], ["Pu", "2c", "1/3", "2/3", 0.25], ["V", "2d", "2/3", "1/3", 0.25], ["Cl", "12i", 0.0314, 0.3802, 0.6508]]}}, "values": {"formation_energy_eV_per_atom": -2.09, "energy_above_hull_meV_per_atom": 62, "band_gap_eV": 1.09, "gap_is_direct": false, "least_direct_gap_eV": 1.11, "density_g_per_cm3": 3.5, "volume_Å3_per_atom": 31.26, "magnetic_order": "antiferromagnetic", "kind_of_order_is_decided_in_this_method": false, "net_moment_μB_per_formula_unit": 0.0, "formation_energy_with_spin_orbit_eV_per_atom": -2.078, "band_gap_with_spin_orbit_eV": 0.94, "dimensions_of_bonding": 3, "is_polar": false, "nearest_neighbours_Å": {"V–Cl": 2.5, "Pu–Cl": 2.72, "Rb–Cl": 3.23}, "neighbours": {"Rb": "6 Cl at 3.23 Å [RbCl₆ octahedron, angles 83 to 97°]", "Pu": "6 Cl at 2.72 Å [PuCl₆ octahedron, angles 79 to 95°]", "V": "6 Cl at 2.50 Å [VCl₆ octahedron, angles 88 to 95°]", "Cl": "1 V at 2.50 Å, 1 Pu at 2.72 Å and 1 Rb at 3.23 Å"}, "shortest_distances_of_other_pairs_Å": {"Pu–V": 3.9}, "lowest_mixture_of_other_formulas": [{"formula": "RbVCl3", "space_group": "P6_3/mmc", "share_of_atoms": 0.556, "formation_energy_eV_per_atom": -1.929, "structure_is_from": "the Materials Project"}, {"formula": "PuCl3", "space_group": "P6_3/m", "share_of_atoms": 0.444, "formation_energy_eV_per_atom": -2.43, "structure_is_from": "the Materials Project"}], "energy_above_that_mixture_meV_per_atom": 62}, "notes_on_the_results": {"notes": ["Through its 6 Cl, Pu shares edges with 3 V. Through its 6 Cl, V shares edges with 3 Pu. That count leaves out Rb.", "The formation energy is relative to bcc Rb, distorted δ-Pu (not its usual form, antiferromagnetic in r²SCAN+rVV10, unlike the real metal), V's fitted energy and Cl₂'s fitted energy.", "The magnetic order is undecided, since the lowest states are too close to rank with confidence.", "A distortion to a lower symmetry strains the crystal by up to 0.4% and shifts atoms by up to 0.03 Å, which is averaged out in the structure that is given.", "Occupations of the d shells' natural orbitals, out of 1 for each spin, with U = 1 eV on V: V, majority 0.99 × 2, 0.98, 0.15 × 2 and minority 0.13, 0.12, 0.03 × 3.", "The least direct gap lies at L. r²SCAN puts the filled 5f levels of plutonium too high and the empty ones too low, so the real gap may be much wider than r²SCAN's, as it was by 1.5 to 2 eV in our tests of three dioxides."]}, "run_times": {"relaxation_and_ground_state": ["The learned potential PET-OMat, first guess at the structure, which DFT may not use (18 atoms): 10 s on 4 vCPUs (AMD EPYC).", "r²SCAN+U+rVV10 single point (18 atoms, 32 k-points, spin-polarised): 2.3 min on 4 vCPUs (Intel Xeon).", "r²SCAN+U+rVV10 single point, 26 runs (spin-polarised): from 28 s (18 atoms, 48 k-points, light settings) to 13 min (36 atoms, 40 k-points) on 16 vCPUs, summing to 92 min.", "r²SCAN+U+rVV10 relaxation, 3 runs (spin-polarised): from 3.2 min (18 atoms, 48 k-points, 7 steps) to 29 min (36 atoms, 40 k-points, 4 steps) on 16 vCPUs (Intel Xeon), summing to 43 min.", "r²SCAN+U+rVV10 single point with band energies, 3 runs (18 atoms, spin-polarised): from 3.0 min (12 k-points, bands at 16 k-points) to 6.2 min (75 k-points, bands at 41 k-points) on 16 vCPUs (Intel Xeon), summing to 14 min.", "r²SCAN+U+rVV10+SOC single point with band energies, 2 runs (18 atoms, 12 k-points): 13 min (bands at 16 k-points) and 48 min (with a search for the band edges over many further k-points) on 16 vCPUs (Intel Xeon).", "Together these used 56 vCPU-hours."]}}